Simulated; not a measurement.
{"formula": "BaPt2ZnSn", "space_group": "I-4m2", "property": "Bader charges", "method": {"name": "r²SCAN, with Bader's analysis of the density", "program": "our DFT code", "known_error": "In our tests on over 100 crystals, our DFT code's and VASP's mean charges of an element differed by 0.01 e in the median, and by about 0.3 e at most, in perchlorates, where our DFT code's match a calculation with all the electrons."}, "notes": ["A Bader charge is not an oxidation state: in a salt it's usually smaller, and in an alloy it also counts how the atoms share the space.", "Our own script averages the atoms' charges, and gives any maximum of the density on a bond between two like atoms of a non-metal or metalloid to those atoms.", "Electrons between the atoms, as in an electride, count as an atom's unless the density has a maximum there.", "The values leave out spin–orbit coupling."], "structure": {"cell": {"a": 4.484, "c": 11.306}, "sites": [["Ba", "2a", 0, 0, 0], ["Pt", "4e", 0, 0, 0.3777], ["Zn", "2c", 0, 0.5, 0.25], ["Sn", "2d", 0, 0.5, 0.75]], "relaxed_in": "r²SCAN", "starting_structure": "a calculated one from the Alexandria database"}, "values": {"mean_charges_e": {"Ba": 1.32, "Pt": -1.16, "Zn": 0.42, "Sn": 0.59}, "mean_basin_volumes_Å3": {"Ba": 24.9, "Pt": 26.7, "Zn": 15.0, "Sn": 20.3}}, "ground_state": {"method": "r²SCAN", "program": "our DFT code", "energy_above_hull_meV_per_atom": 89, "magnetic_order": "none"}, "run_times": {"this_property": ["Our DFT code, r²SCAN single point with Bader charges (5 atoms, 864 k-points): 16 s on 4 vCPUs (AMD EPYC)."]}}